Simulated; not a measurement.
{"formula": "Mn2P2O7", "space_group": "C2/m", "property": "the electronic and static permittivities, Born charges and optical vibrations at Γ", "method": {"name": "the dielectric response, starting from the crystal as relaxed in B3LYP", "program": "our DFT code", "run_in": "B3LYP", "as_run": ["Our DFT code calculated the response to a field and the vibrations at Γ by perturbation theory in B3LYP, for the relaxed crystal, in its magnetic order. The force constants come from a coarser k-mesh than usual, on which soft polar vibrations come out too soft."], "by_quantity": ["birefringence: B3LYP, of the electrons alone, at long wavelengths; in size", "refractive index: B3LYP, of the electrons alone, at long wavelengths"], "in_general": "Perturbation theory gives the electronic permittivity and, except in most magnets, the Born charges. Where it can't take the ground state's functional, another stands in. Harmonic vibrations give the ions' part. Against measurements, r²SCAN's electronic permittivity was typically 5% off (HSE06's 2%), at worst 31% high or 66% low, and the top frequency 3%. Across 120 crystals, r²SCAN's static permittivity was typically 4% off below 20, and 21% above. Our DFT code gives the electrons' response and force constants. A repeat uses VASP. Our own scripts take slopes where runs give only forces or Berry phases, impose symmetry and sum rules, find the modes, and apply Gonze and Lee's formulas."}, "notes": ["Our DFT code calculated the response to a field and the vibrations at Γ by perturbation theory in B3LYP, for the relaxed crystal, in its magnetic order. The force constants come from a coarser k-mesh than usual, on which soft polar vibrations come out too soft."], "values": {"electronic_permittivity": 2.9, "static_permittivity": 10.4, "refractive_index": 1.703, "birefringence": 0.025, "lowest_optical_vibration_at_Γ_in_cm⁻¹": 94, "highest_vibration_at_Γ_without_the_longitudinal_shift_in_cm⁻¹": 1096, "highest_vibration_at_Γ_with_the_longitudinal_shift_in_cm⁻¹": 1204}, "structure": {"cell": {"a": 6.701, "b": 8.646, "c": 4.603, "beta": 103.24}, "sites": [["Mn", "4g", 0, 0.3102, 0], ["P", "4i", 0.2139, 0, 0.4079], ["O", "2c", 0, 0, 0.5], ["O", "4i", 0.372, 0, 0.7045], ["O", "8j", 0.2221, 0.1462, 0.2258]], "relaxed_in": "B3LYP", "starting_structure": "a calculated one from the Materials Project"}, "notes_on_the_results": {"notes": ["Electronic permittivity ε∞, with the ions held: 2.91 along b, and from 2.85 to 2.94 in the plane of a and c, with a mean of 2.90. Well below the gap and above the vibrations, the mean gives a refractive index of 1.703, and the birefringence is 0.025.", "Born charges in e, as means over directions: Mn +2.50, P +3.96, O1 −2.09 (principal values −4.27, −1.04 and −0.97), O2 −1.84 (principal values −2.76, −1.53 and −1.23), O3 −1.79 (principal values −2.66, −1.57 and −1.13).", "Static permittivity, with the ions free and the cell held: 7.65 along b, and from 7.73 to 15.9 in the plane of a and c, with a mean of 10.4. Of the 7.52 that the ions add to the mean, 2.75 comes from the vibration at 115 cm⁻¹ (kinetic energy 47% Mn, 43% O and 10% P), 1.04 from that at 242 cm⁻¹ (52% Mn and 39% O) and 0.99 from that at 140 cm⁻¹ (77% O and 21% Mn). The lowest vibration that adds 0.1 or more is at 94 cm⁻¹ (89% O), and adds 0.34. The polar vibrations' mean frequency, weighted by what each adds and taken over inverse squares, is 151 cm⁻¹.", "Optical vibrations at Γ, without the longitudinal shift, run from 94 to 1096 cm⁻¹, and number 30. The lowest one's kinetic energy is 89% O, and the highest one's 93% O. With the field that a long polar wave brings, the highest frequency in any direction is 1204 cm⁻¹, and that vibration's kinetic energy is 58% O and 42% P."]}, "run_times": {"this_calculation": ["Our DFT code, B3LYP DFPT Γ-point phonons with their ground state (22 atoms, 20 k-points, spin-polarised): 29 min on 32 vCPUs (AMD EPYC).", "Our DFT code, B3LYP single point (22 atoms, 12 k-points, spin-polarised): 16 s on 16 vCPUs (AMD EPYC).", "Our DFT code, B3LYP DFPT permittivity and Born charges with their ground state (22 atoms, 12 k-points, spin-polarised): 8.2 min on 16 vCPUs (Intel Xeon).", "Together these used 18 vCPU-hours."]}}